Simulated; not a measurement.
{"formula": "Ta2Pd", "space_group": "P4/nmm", "property": "plasma frequency and Fermi velocity", "method": {"name": "r²SCAN", "program": "The DFT code and BoltzTraP2 26.3.1", "known_error": "In our tests on 28 metals, its plasma frequencies missed the measured ones by 13% in the median and were mostly too high, most of all in the magnets Fe and FeSn, at 1.7 and 2.6 times the measured."}, "notes": ["BoltzTraP2 interpolated the bands from 192 irreducible k-points. The sums over the Fermi surface are at 300 K, without spin–orbit coupling. The plasma frequency is Drude's, unscreened. All electrons are taken to have one mean free path λ, which isn't calculated. Correlations that make electrons heavier are left out."], "values": {"plasma_frequency_eV": 5.05, "rms_fermi_velocity_1e5_m_per_s": 4.48, "resistivity_times_mean_free_path_1e-16_ohm_m2": 9.25, "lowest_plasma_frequency_eV": 3.9, "highest_plasma_frequency_eV": 5.53, "resistivity_times_mean_free_path_along_best_axis_1e-16_ohm_m2": 7.81, "resistivity_times_mean_free_path_along_worst_axis_1e-16_ohm_m2": 14.6}, "structure": {"origin_choice": 2, "cell": {"a": 3.286, "c": 9.398}, "sites": [["Ta", "2c", 0.25, 0.25, 0.0854], ["Ta", "2c", 0.25, 0.25, 0.7339], ["Pd", "2c", 0.25, 0.25, 0.4146]], "relaxed_in": "r²SCAN", "starting_structure": "a calculated one from the Open Quantum Materials Database"}, "ground_state": {"method": "r²SCAN", "program": "dft", "energy_above_hull_meV_per_atom": 0, "magnetic_order": "none"}, "notes_on_the_results": {"notes": ["The plasma frequency is 5.53 eV in the ab plane and 3.90 along c, with a root mean square of 5.05.", "The resistivity times λ is 7.81 × 10⁻¹⁶ Ω m² in the ab plane and 14.6 along c, with a harmonic mean of 9.25."]}, "run_times": {"this_property": ["r²SCAN single point with band energies, 3 runs (6 atoms, 432 k-points): from 12 s (bands at 84 k-points) to 17 s (bands at 192 k-points) on 4 vCPUs (AMD EPYC), summing to 45 s.", "BoltzTraP2, band interpolation and Boltzmann transport, 2 runs (6 atoms, 5 bands): 4 s (84 irreducible k-points) and 4 s (192 irreducible k-points) on 4 vCPUs (Intel Xeon).", "Together these used 3.5 vCPU-minutes."]}}